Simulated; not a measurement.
{"formula": "Ga2Te2BrCl", "space_group": "Cm", "property": "electric field gradients and quadrupole couplings", "method": {"name": "r²SCAN+rVV10", "program": "dft", "known_error": "In our tests on 74 crystals, 83 quadrupole couplings of various elements lay typically 10% from the measured ones, and within 25% four times in five, though small ones can be far off."}, "notes": ["The gradients are for atoms at rest. Vzz is the tensor's principal value of largest size. A coupling is the size of eQVzz/h, for the isotope's tabulated quadrupole moment Q (Stone, IAEA, INDC(NDS)-0833, 2021). A site's number counts its element's sites in the structure's order.", "Spin–orbit coupling is left out, which can move the gradients at and beside Te. In our tests it moved some heavy elements' by next to nothing, and Bi's in Bi₂Se₃ by over half.", "The remaining notes are on the crystal's structure and ground state.", "The gap in r²SCAN+rVV10 is typically 20 to 30% too narrow, by our tests.", "With spin–orbit coupling a gap in r²SCAN+rVV10 is usually too narrow, so it needn't be nearer the real one than the gap without."], "caution": "Some of these results are doubtful; see the notes after them.", "values": {"sites": {"Ga1": {"Vzz_1e21_V_per_m2": -3.29, "asymmetry": 0.14, "isotope": "69Ga", "quadrupole_coupling_size_MHz": 13.6, "highest_NQR_line_MHz": 6.82}, "Ga2": {"Vzz_1e21_V_per_m2": -4.04, "asymmetry": 0.12, "isotope": "69Ga", "quadrupole_coupling_size_MHz": 16.7, "highest_NQR_line_MHz": 8.38}, "Te1": {"Vzz_1e21_V_per_m2": 10.6, "asymmetry": 0.97}, "Te2": {"Vzz_1e21_V_per_m2": 10.7, "asymmetry": 1.0}, "Br": {"Vzz_1e21_V_per_m2": 41.3, "asymmetry": 0.04, "isotope": "79Br", "quadrupole_coupling_size_MHz": 308, "highest_NQR_line_MHz": 154}, "Cl": {"Vzz_1e21_V_per_m2": 18.6, "asymmetry": 0.0, "Vzz_axis": "towards a neighbouring Ga", "isotope": "35Cl", "quadrupole_coupling_size_MHz": 36.7, "highest_NQR_line_MHz": 18.4}}}, "structure": {"cell": {"a": 15, "b": 4.061, "c": 6.244, "beta": 93.28}, "sites": [["Ga", "2a", 0, 0, 0], ["Ga", "2a", 0.3279, 0, 0.0767], ["Te", "2a", 0.4928, 0, 0.2702], ["Te", "2a", 0.835, 0, 0.8069], ["Br", "2a", 0.1099, 0, 0.757], ["Cl", "2a", 0.2244, 0, 0.304]], "relaxed_in": "r²SCAN+rVV10", "starting_structure": "a calculated one from the Open Quantum Materials Database"}, "ground_state": {"method": "r²SCAN+rVV10", "program": "dft", "energy_above_hull_meV_per_atom": 50, "magnetic_order": "none"}, "notes_on_the_results": {"notes": ["By Löwdin's projections, Cl's p orbital along the axis of Vzz holds 1.60 electrons, and the two across it 1.91 each on average. These counts move charge from anions to cations, so they compare only between sites with like neighbours, and to about 0.03 electron. In our tests such counts followed large changes of a gradient, but not always those of about 10%.", "Where the asymmetry is near 1, Vzz's sign and axis say little.", "The remaining notes are on the crystal's structure and ground state.", "The crystal's relaxation moved far from the starting structure."]}, "run_times": {"this_property": ["r²SCAN+rVV10 single point with electric field gradients (6 atoms, 200 k-points): 37 s on 4 vCPUs (Intel Xeon).", "r²SCAN+rVV10 single point (6 atoms, 200 k-points): 47 s on 4 vCPUs (Intel Xeon).", "Together these used 5.6 vCPU-minutes."]}}